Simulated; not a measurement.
{"title": "Na dissolved in CuAl₂", "series": ["Guests in CuAl₂, on the Al site", "Guests in CuAl₂, on the Cu site", "Na in intermetallic compounds, on a host atom's site"], "method": "Plane-wave PAW DFT in our DFT code, in a neutral periodic cell of the ideal crystal, of fixed size, at 0 K, with no zero-point energy or spin–orbit coupling. The learned potential PET-MAD-S 1.6 proposed starting structures, and gives none of the values. r²SCAN relaxed them with quicker settings: a 2×2×2 k-mesh, a smearing of 0.2 eV, coarser grids, larger cores for a host's late metals, and plane waves that fade out around 390 eV. r²SCAN's energies are single points at those structures, on a 6×6×5 mesh (interpolated from a coarser one) with that cutoff at 450 eV and a search for lower electronic and magnetic states, and are extrapolated from a smearing of 0.1 eV to none. PBEsol, RPBE and optB86b-vdW gave single points on the coarse mesh, with spin only where r²SCAN has moments and with those structures stretched to each one's own lattice, and take r²SCAN's correction for the mesh.", "definitions": "A solution energy is that of putting one guest atom in the crystal, and is positive where that costs energy. The guest comes from body-centred cubic Na. A removed host atom goes to a reservoir at either of two limits. Each is where the host meets that pure element (face-centred cubic Cu; face-centred cubic Al) or, if that comes first, where the other element's vacancies cost nothing. Each method has its own limits, which are named as in r²SCAN. These are outer bounds, which ignore antisites, the host's other compounds and any that the guest would form. A relaxation volume is by how much the defect would swell the crystal at a fixed shape (which the bulk modulus also assumes), from the cell's pressure. The strain energy is roughly what that swelling would take off the solution energy, and hasn't been taken off. A route's highest saddle includes the making of any vacancy, and so is its activation energy in equilibrium, along its easiest direction. Routes and sites that aren't listed aren't compared, and may be lower.", "known_errors": "These solution energies haven't been checked against measurements. In compounds, activation energies were on average 51% off the measured ones, and 9 of 10 were too high. That misses our mark for the values. In tests, a final mesh 1.6 times as dense moved 9 solution energies by 0.03 eV on average (0.9% of their size, and 0.06 eV at most). Cells of twice the size moved 15 solution energies by 0.05 eV on average (1.4% of their size, and 0.19 eV at most). VASP in our DFT code's place moved 9 solution energies by 0.01 eV on average (0.3% of their size, and 0.03 eV at most).", "doubts": ["Some of these results are doubtful; see the notes after them."], "host": {"name": "CuAl₂", "structure": "the θ phase", "space_group": "I4/mcm (140)", "r²SCAN lattice constants, Å": [6.001, 6.001, 4.801], "r²SCAN bulk modulus, GPa": 114, "supercell": "96 sites, at least 12 Å from their images", "formation energy, eV per atom": {"r²SCAN": -0.16, "PBEsol": -0.17, "RPBE": -0.15, "optB86b-vdW": -0.16}, "r²SCAN mean Bader charges, e": {"Cu": -2.1, "Al": 1.06}, "r²SCAN chemical potentials, in eV from the pure elements'": {"Cu-rich": {"Cu": 0.0, "Al": -0.24}, "Al-rich": {"Cu": -0.48, "Al": 0.0}}}, "sites": {"on the Cu site": {"solution energy, eV": {"against pure Cu": {"r²SCAN": 3.17, "PBEsol": 3.03, "RPBE": 2.87, "optB86b-vdW": 2.77}, "Cu-rich": {"r²SCAN": 3.17, "PBEsol": 3.03, "RPBE": 2.87, "optB86b-vdW": 2.77}, "Al-rich": {"r²SCAN": 2.69, "PBEsol": 2.5, "RPBE": 2.42, "optB86b-vdW": 2.28}}, "agreement": "r²SCAN, PBEsol, RPBE and optB86b-vdW put its value against pure Cu from 2.77 to 3.17 eV, a spread of 13% of r²SCAN's value.", "in r²SCAN": {"guest's nearest atoms' distances, Å": {"Cu": [2.44, 2.44], "Al": [2.74, 2.74, 2.74, 2.74, 2.75, 2.75, 2.76, 2.76]}, "guest's Bader charge, e": 0.69, "guest's Bader volume, Å³": 6.8, "guest's moment, μB": 0.0, "relaxation volume, Å³": 15.3, "those distances in the perfect crystal, Å": {"Cu": [2.4, 2.4], "Al": [2.56, 2.56, 2.56, 2.56, 2.56, 2.56, 2.56, 2.56]}, "guest's distance from the site, Å": 0.02, "largest move of a host atom, Å": 0.22, "strain energy of the fixed cell, eV": 0.06, "atoms around the guest (x y z from it, Å)": "Cu -0.02 -0.01 -2.44; Cu -0.02 -0.01 2.44; Al 2.16 -1.01 -1.35; Al -1.01 2.16 1.35; Al 2.17 0.97 1.37; Al 0.97 2.17 -1.37; Al 0.97 -2.19 1.34; Al -2.19 0.97 -1.34; Al -1.01 -2.18 -1.35; Al -2.18 -1.01 1.35"}}, "on the Al site": {"solution energy, eV": {"against pure Al": {"r²SCAN": 1.03, "PBEsol": 1.2, "RPBE": 1.09, "optB86b-vdW": 1.02}, "Cu-rich": {"r²SCAN": 0.78, "PBEsol": 0.94, "RPBE": 0.86, "optB86b-vdW": 0.78}, "Al-rich": {"r²SCAN": 1.03, "PBEsol": 1.2, "RPBE": 1.09, "optB86b-vdW": 1.02}}, "agreement": "r²SCAN, PBEsol, RPBE and optB86b-vdW put its value against pure Al from 1.02 to 1.20 eV, a spread of 17% of r²SCAN's value.", "in r²SCAN": {"guest's nearest atoms' distances, Å": {"Cu": [2.72, 2.72, 2.72, 2.72], "Al": [2.92, 3.0, 3.0, 3.01, 3.01, 3.01, 3.01, 3.13, 3.13, 3.39, 3.39]}, "guest's Bader charge, e": 0.76, "guest's Bader volume, Å³": 7.5, "guest's moment, μB": 0.0, "relaxation volume, Å³": 8.4, "those distances in the perfect crystal, Å": {"Cu": [2.56, 2.56, 2.56, 2.56], "Al": [2.7, 2.85, 2.85, 3.07, 3.07, 3.07, 3.07, 3.19, 3.19, 3.19, 3.19]}, "guest's distance from the site, Å": 0.25, "largest move of a host atom, Å": 0.47, "strain energy of the fixed cell, eV": 0.02, "atoms around the guest (x y z from it, Å)": "Cu -0.82 -2.29 1.22; Cu 2.29 0.82 -1.22; Cu 2.29 0.82 1.22; Cu -0.82 -2.29 -1.22; Al -2.06 2.06 0.00; Al 1.27 -1.27 -2.41; Al 1.27 -1.27 2.41; Al 0.19 1.73 -2.45; Al -1.73 -0.19 -2.46; Al -1.73 -0.19 2.46; Al 0.19 1.72 2.46; Al 1.31 2.85 0.00; Al -2.85 -1.31 0.00; Al 1.24 -3.15 0.00; Al 3.15 -1.24 0.00"}}}, "compared": {"Cu-rich": {"lowest of these sites": {"r²SCAN": "Al site", "PBEsol": "Al site", "RPBE": "Al site", "optB86b-vdW": "Al site"}, "each route's highest saddle over the guest on its lowest site, eV": {"by Al vacancies": {"r²SCAN": 1.53, "PBEsol": 1.67, "RPBE": 1.45, "optB86b-vdW": 1.54}}}, "Al-rich": {"lowest of these sites": {"r²SCAN": "Al site", "PBEsol": "Al site", "RPBE": "Al site", "optB86b-vdW": "Al site"}, "each route's highest saddle over the guest on its lowest site, eV": {"by Al vacancies": {"r²SCAN": 1.77, "PBEsol": 1.93, "RPBE": 1.68, "optB86b-vdW": 1.78}}}}, "notes_on_the_results": {"doubts": ["The route by Al vacancies has doubts, which its own record lists."]}, "run_times": ["r²SCAN relaxation of the perfect supercell, in our DFT code (96 atoms): 31 s on 16 vCPUs (AMD EPYC).", "r²SCAN single points at the full cutoff, on the fine mesh with a search for lower electronic states, and on the coarse mesh, in our DFT code, 3 runs (96 atoms): 385 to 438 s each on 16 vCPUs (AMD EPYC).", "single points in PBEsol, RPBE, optB86b-vdW, in our DFT code, 3 runs (96 atoms): 53 to 118 s each on 8 vCPUs (AMD EPYC).", "relaxations of a reference crystal or molecule in each functional, in our DFT code, 8 runs (1 to 6 atoms): 5 to 119 s each on 8 vCPUs (AMD EPYC).", "a search for single sites' forms with the learned potential PET-MAD-S 1.6, which only proposes structures, 2 runs (96 atoms): 51 to 127 s each on 4 vCPUs (AMD EPYC).", "r²SCAN relaxations of one site, in our DFT code, 2 runs (96 atoms): 37 to 83 s each on 8 vCPUs (AMD EPYC)."]}